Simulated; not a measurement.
{"formula": "Cr3Rh2Ir3", "space_group": "Immm", "property": "electric field gradients and quadrupole couplings", "method": {"name": "r²SCAN", "program": "dft", "known_error": "These runs use the DFT code's usual PAW data, as the ground state did."}, "notes": ["The gradients are for atoms at rest. Vzz is the tensor's principal value of largest size. A coupling is the size of eQVzz/h, for the isotope's tabulated quadrupole moment Q (Stone, IAEA, INDC(NDS)-0833, 2021). A site's number counts its element's sites in the structure's order.", "Spin–orbit coupling is left out, which can move the gradients at and beside Ir. In our tests it moved some heavy elements' by next to nothing, and Bi's in Bi₂Se₃ by over half.", "The gradients are those of the magnetic state, whose order, uneven filling of the orbitals or slight distortion can give a site a gradient or an asymmetry that the structure's symmetry forbids. Where it makes a site's atoms differ, the largest is given. An NQR line leaves out the hyperfine field of that order, which would split it.", "The remaining notes are on the crystal's structure and ground state.", "r²SCAN puts the magnetic metals Cr, Fe and Co too low in energy beside many of their compounds, so one that has been made can seem unstable, most of all where that element is among its competing phases.", "r²SCAN can give a metal moments that are too large, or that the real one lacks, and can choose the wrong order.", "r²SCAN's large moments on Cr made several metals' volumes over 5% too large in our tests."], "caution": "Some of these results are doubtful; see the notes after them.", "values": {"sites": {"Cr1": {"Vzz_1e21_V_per_m2": 0.52, "asymmetry": 0.23, "isotope": "53Cr", "quadrupole_coupling_size_MHz": 1.87, "highest_NQR_line_MHz": 0.943}, "Cr2": {"Vzz_1e21_V_per_m2": -0.68, "asymmetry": 0.28, "isotope": "53Cr", "quadrupole_coupling_size_MHz": 2.46, "highest_NQR_line_MHz": 1.25}, "Rh": {"Vzz_1e21_V_per_m2": 2.66, "asymmetry": 0.03}, "Ir1": {"Vzz_1e21_V_per_m2": 5.11, "asymmetry": 0.99, "isotope": "191Ir", "quadrupole_coupling_size_MHz": 101, "highest_NQR_line_MHz": 58.2}, "Ir2": {"Vzz_1e21_V_per_m2": 4.71, "asymmetry": 0.59, "Vzz_axis": "along a", "isotope": "191Ir", "quadrupole_coupling_size_MHz": 92.9, "highest_NQR_line_MHz": 49.0}}}, "structure": {"cell": {"a": 3.748, "b": 3.8, "c": 15.337}, "sites": [["Cr", "2a", 0, 0, 0], ["Cr", "4j", 0.5, 0, 0.3775], ["Rh", "4i", 0, 0, 0.2514], ["Ir", "2c", 0.5, 0.5, 0], ["Ir", "4j", 0.5, 0, 0.1264]], "relaxed_in": "r²SCAN", "starting_structure": "a calculated one from the Alexandria database"}, "ground_state": {"method": "r²SCAN", "program": "dft", "energy_above_hull_meV_per_atom": 16, "magnetic_order": "ferrimagnetic", "kind_of_order_is_decided_in_this_method": false}, "notes_on_the_results": {"notes": ["By Löwdin's projections in the DFT code, Ir1's d orbitals hold 7.92 electrons, and dxy + dx²−y² − (dxz + dyz)/2 − dz² is −0.08, with z along the axis of Vzz; Ir2's d orbitals hold 7.92 electrons, and dxy + dx²−y² − (dxz + dyz)/2 − dz² is −0.07, with z along the axis of Vzz. These counts move charge from anions to cations, so they compare only between sites with like neighbours, and to about 0.03 electron. A positive imbalance makes Vzz more positive, but uneven p orbitals, which aren't counted, often outweigh it.", "The gradient at Ir1 and Ir2 is less sure than the known error says.", "At Cr1, Cr2 and Rh, a coarser mesh of k-points may change the gradient by up to a quarter, or by 0.04 × 10²¹ V/m² where it is small.", "Where the asymmetry is near 1, Vzz's sign and axis say little.", "The remaining notes are on the crystal's structure and ground state.", "The magnetic order is undecided, since the lowest states are too close to rank with confidence."]}, "run_times": {"this_property": ["r²SCAN single point with electric field gradients (8 atoms, 3,888 k-points, spin-polarised): 95 s on 16 vCPUs (Intel Xeon).", "r²SCAN single point with electric field gradients on a coarser k-mesh as a check (8 atoms, 1,728 k-points, spin-polarised): 40 s on 16 vCPUs (Intel Xeon).", "r²SCAN single point (8 atoms, 800 k-points, spin-polarised): 43 s on 16 vCPUs (AMD EPYC).", "Together these used 47 vCPU-minutes."]}}